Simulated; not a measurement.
{"formula": "Hf2MnRu", "space_group": "P4/mmm", "property": "relaxed structure and formation energy", "method": {"name": "r²SCAN", "program": "our DFT code", "known_error": "On magnetic metals in our tests, it missed measured formation enthalpies by 0.08 eV per atom and volumes by 2% on average. Its competing phases and elements may have used any of our builds. Put on one zero, their energies agreed within 0.13 meV per atom in nine of ten, but about one magnetic run in fifty ended in another state."}, "notes": ["A learned potential took the relaxation's first steps, and DFT finished it. No distortion of lower symmetry was looked for, except any that an order of spins or orbitals brings, so the crystal may be unstable against one.", "The values with spin–orbit coupling rest on a further run, with no atom moved and the spins started along c. All the others leave it out. In our tests on six compounds, our DFT code and VASP differed by 0.01 eV per atom on average in the coupling's effect on the formation energy.", "The hull is built from a list of measured and predicted phases of these elements, in the same method. Most of those were relaxed by a learned potential and then loosely by DFT, which in a few left the potential's cell as it was.", "In our tests the cohesive energies of 22 transition metals missed by 0.4 eV per atom on average, and a compound carries its elements' errors in proportion.", "The states at the Fermi level are averaged over about 0.1 eV.", "The formation energy is relative to hcp Hf, antiferromagnetic δ-Mn (lower in r²SCAN than its usual form) and hcp Ru.", "r²SCAN can give a metal moments that are too large, or that the real one lacks, and can choose the wrong order."], "caution": "Some of these results are doubtful; see the notes after them.", "values": {"formation_energy_eV_per_atom": -0.419, "energy_above_hull_meV_per_atom": 85, "cohesive_energy_eV_per_atom": 5.98, "band_gap_eV": 0.0, "states_at_fermi_level_per_eV_per_atom": 0.62, "unenhanced_sommerfeld_coefficient_mJ_per_K2_per_mol_of_atoms": 1.45, "density_g_per_cm3": 12.62, "volume_Å3_per_atom": 16.88, "magnetic_order": "antiferromagnetic", "kind_of_order_is_decided_in_this_method": true, "net_moment_μB_per_formula_unit": 0.0, "formation_energy_with_spin_orbit_eV_per_atom": -0.43, "band_gap_with_spin_orbit_eV": 0.0, "states_at_fermi_level_with_spin_orbit_per_eV_per_atom": 0.59, "dimensions_of_bonding": 3, "is_polar": false, "nearest_neighbours_Å": {"Hf–Mn": 2.8, "Hf–Ru": 2.8}, "neighbours": {"Hf": "4 Mn at 2.80 Å, 4 Ru at 2.80 Å and 6 Hf (2 at 3.19 and 4 at 3.25 Å)", "Mn": "8 Hf at 2.80 Å, 2 Mn at 3.19 Å and 4 Ru at 3.25 Å", "Ru": "8 Hf at 2.80 Å, 2 Ru at 3.19 Å and 4 Mn at 3.25 Å"}, "lowest_mixture_of_other_formulas": [{"formula": "HfRu", "space_group": "Pm-3m", "share_of_atoms": 0.5, "formation_energy_eV_per_atom": -0.864, "structure_is_from": "the Materials Project"}, {"formula": "HfMn2", "space_group": "P6_3/mmc", "share_of_atoms": 0.375, "formation_energy_eV_per_atom": -0.192, "structure_is_from": "the Materials Project"}, {"formula": "Hf", "share_of_atoms": 0.125}], "energy_above_that_mixture_meV_per_atom": 85}, "structure": {"cell": {"a": 4.601, "c": 3.189}, "sites": [["Hf", "2e", 0, 0.5, 0.5], ["Mn", "1a", 0, 0, 0], ["Ru", "1c", 0.5, 0.5, 0]], "relaxed_in": "r²SCAN", "before_relaxation": {"source": "a calculated one from the Alexandria database", "space_group": "P4/mmm", "cell": {"a": 4.539, "c": 3.2}, "sites": [["Hf", "2e", 0, 0.5, 0.5], ["Mn", "1a", 0, 0, 0], ["Ru", "1c", 0.5, 0.5, 0]]}}, "repeats": [{"of": "relaxation and ground state", "report": ["VASP relaxed Hf₂MnRu again in r²SCAN, from our DFT code's structure but with its own starting spins, with VASP's own PAW files and energies of the elements. Our DFT code's values are in brackets.", "It has space group P4/mmm, with a = 4.594 Å (4.601 Å), c = 3.186 Å (3.189 Å).", "Formation energy: −0.431 eV per atom (−0.419).", "Volume: 16.81 Å³ per atom (16.88).", "Gap: 0.00 eV (0.00).", "Net moment: 0.00 μB per formula unit (0.00).", "Largest site moment: 2.80 μB (2.81).", "Magnetism: antiferromagnetic, with no net moment. Spins are parallel out to 3.19 Å, and opposed in all of the Mn–Mn pairs at 4.59 Å and in all at 5.59 Å. The spins form alternating (110) layers, 3.2 Å apart. The moments within atomic spheres, whose radii are about 0.4 of each atom's shortest bond and so grow with it, are Mn ±2.80 μB.", "This is the lowest state found from 15 collinear starts. On the structure relaxed from parallel spins, rougher runs with fewer k-points give the states these energies in meV per Mn, by the share of Mn–Mn pairs that are opposed: this order (none at 3.18 Å and all at 4.53 Å), −14.5; parallel (1.2 μB on Mn), 0; none at 3.18 Å and half at 4.53 Å (1.2 μB on Mn), +21; half at 3.18 Å and half at 4.53 Å (1.1 μB on Mn), +46; all at 3.18 Å and half at 4.53 Å (1.0 μB on Mn), +62. With each relaxed and with the full k-points, this state lies 45 meV per Mn below parallel spins. The list leaves out further states, from +46 up.", "This order ends lower than in the list, after a relaxation that strains the crystal by up to 1.4%."], "run_times": {"this_calculation": ["The learned potential PET-OMat, finite-difference Hessian to precondition DFT's relaxation, 10 runs: from 7 s to 11 s (both of those: 8 atoms) on 4 vCPUs, summing to 88 s."]}}], "notes_on_the_results": {"notes": ["Another structure of this formula, one built by analogy with a form of Hf₂TcRu, in space group Fm-3m, lies 34 meV per atom above the crystal.", "Against the structure on which the magnetic orders were first compared, the lowest one's relaxation strains the crystal by up to 1.5%."]}, "run_times": {"relaxation_and_ground_state": ["The learned potential PET-OMat, first guess at the structure, which DFT may not use (4 atoms): 8 s on 4 vCPUs (AMD EPYC).", "Our DFT code, r²SCAN single point, 18 runs: from 6 s (4 atoms, 175 k-points, spin-polarised) to 55 s (8 atoms, 324 k-points, spin-polarised, light settings) on 4 vCPUs, summing to 6.0 min.", "Our DFT code, r²SCAN single point, 3 runs (16 atoms, spin-polarised, light settings): from 14 s (200 k-points) to 57 s (216 k-points) on 16 vCPUs, summing to 90 s.", "Our DFT code, r²SCAN relaxation, 3 runs (4 atoms, spin-polarised): from 11 s (512 k-points, 5 steps) to 15 s (512 k-points, 7 steps) on 4 vCPUs (AMD EPYC), summing to 41 s.", "Our DFT code, r²SCAN relaxation, 5 runs (spin-polarised): from 18 s (4 atoms, 3,146 k-points, 5 steps) to 36 s (8 atoms, 648 k-points, 5 steps) on 16 vCPUs, summing to 2.0 min.", "Our DFT code, r²SCAN single point, 2 runs (8 atoms, spin-polarised, light settings): 60 s (360 k-points) and 66 s (7×7×7 k-mesh) on 4 vCPUs (Intel Xeon).", "Our DFT code, r²SCAN single point with band energies (8 atoms, 648 k-points, bands at 169 k-points, spin-polarised): 14 s on 16 vCPUs (AMD EPYC).", "Our DFT code, r²SCAN single point with density of states (8 atoms, 225 k-points, 1,800-point k-mesh for the density of states, spin-polarised): 18 s on 16 vCPUs (Intel Xeon).", "Our DFT code, r²SCAN+SOC single point with density of states (8 atoms, 225 k-points, 1,800-point k-mesh for the density of states): 35 s on 16 vCPUs (AMD EPYC).", "Together these used 1.8 vCPU-hours."]}}